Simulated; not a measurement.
{"formula": "Sn2TeSe3", "space_group": "Pmn2_1", "property": "orbital make-up of the electronic states", "method": {"name": "r²SCAN+rVV10, with Löwdin's projections of the states", "program": "our DFT code", "known_error": "In our tests on 61 crystals, our DFT code and VASP agreed within 0.05 eV on a centre and 1 point on a share nine times in ten, but another choice of orbitals often changes a share by 10 to 60% of itself, and typically moves a centre by 0.1 eV, or by 0.3 for an early metal's d and 0.7 for a metal's p."}, "notes": ["Our DFT code projects the states on free atoms' orbitals, made orthogonal by Löwdin's method, and our own script averages over energy, so counts and shares are approximate.", "A shell's centre is the mean energy of the middle 80% of its filled states, over all its element's atoms, and its marks are the means around their 10% and 90% points. Its count includes its share of the bonds, so a formally empty shell has one too.", "Energies are from the Fermi level, and states are counted down to −17 eV. A shell may have gaps between its marks, so its centre is a mean and needn't be a level. Weight in a distant band can pull a mark far out, and the centre too.", "Densities of states are of both spins, and are converged to about 5%, except beside narrow peaks and in dips. Those at the Fermi level are averaged over about 0.1 eV, so beside a steep edge they take in its tail.", "The rest of the states lies in shells that aren't named, such as most elements' outer s, or in no orbital, as between the atoms.", "These states are calculated without spin–orbit coupling, which would split Se 4p, Sn 5p and Te 5p."], "caution": "The crystal's structure or ground state is in some doubt; see the notes after the results.", "values": {"filled_shells": {"Sn 5s": {"electrons_per_atom": 1.3, "centre_eV": -7.79, "lower_mark_eV": -13.2, "upper_mark_eV": -5.5}, "Sn 5p": {"electrons_per_atom": 2.1, "centre_eV": null, "lower_mark_eV": null, "upper_mark_eV": -1.9}, "Te 5s": {"electrons_per_atom": 1.8, "centre_eV": -10.64, "lower_mark_eV": -11.6, "upper_mark_eV": -5.6}, "Te 5p": {"electrons_per_atom": 4.2, "centre_eV": -2.14, "lower_mark_eV": -5.6, "upper_mark_eV": -0.5}, "Se 4p": {"electrons_per_atom": 4.4, "centre_eV": -2.53, "lower_mark_eV": -5.7, "upper_mark_eV": -0.8}}, "states_at_the_fermi_level_per_eV_per_atom": 0.028, "mean_states_per_eV_per_atom_in_ranges_from_the_fermi_level": {"−1.5 to 0 eV": 0.7, "−0.3 to 0 eV": 0.13, "0 to 0.3 eV": 0.034, "0 to 1.5 eV": 0.3}, "shares_at_the_fermi_level_percent": {"Te 5p": 54, "Se 4p": 30, "Sn 5s": 9, "Sn 5p": 4, "the rest": 3}, "states_at_the_fermi_level_per_eV_per_atom_of_its_element": {"Sn 5s": 0.008, "Sn 5p": 0.003, "Te 5s": 0.001, "Te 5p": 0.091, "Se 4p": 0.016}}, "structure": {"cell": {"a": 3.911, "b": 6.745, "c": 12.654}, "sites": [["Sn", "2a", 0, 0.0813, -0.001], ["Sn", "2a", 0, 0.4138, 0.5], ["Te", "2a", 0, 0.749, 0.3566], ["Se", "2a", 0, 0.0811, 0.623], ["Se", "2a", 0, 0.4149, 0.1229], ["Se", "2a", 0, 0.751, 0.8773]], "relaxed_in": "r²SCAN+rVV10", "starting_structure": "a calculated one from the Open Quantum Materials Database"}, "ground_state": {"method": "r²SCAN+rVV10", "program": "our DFT code", "energy_above_hull_meV_per_atom": 30, "magnetic_order": "none"}, "notes_on_the_results": {"notes": ["Part of Sn 5p lies far down, among the s bands, which pull its lower mark down to −13.1 eV, and can pull its centre too, which comes out at −5.18 eV, so neither is given as a value.", "Within 1.5 eV of the Fermi level the density of states, per eV and atom and averaged over about 0.1 eV, is highest (1.17) at −1.10 eV. It stays above half of that from −2.03 to −0.43 eV, which reaches beyond those 1.5 eV. Within 1.5 eV of the Fermi level it is lowest (0.015) at +0.05 eV.", "The remaining notes are on the crystal's structure and ground state.", "The ground state's bands, in r²SCAN+rVV10, touch or overlap only slightly, and that functional can close a real gap."]}, "run_times": {"this_property": ["Our DFT code, r²SCAN+rVV10 single point with density of states (12 atoms, 162 k-points, 1,020-point k-mesh for the density of states): 87 s on 16 vCPUs (AMD EPYC)."]}}